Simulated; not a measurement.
{"formula": "CuTi2(PO4)3", "space_group": "R-3c", "property": "relaxed structure and formation energy", "method": {"name": "r²SCAN", "program": "dft", "known_error": "On oxides and halides in our tests, it missed measured formation enthalpies by 0.07 eV per atom and volumes by 1% on average. Its competing phases and elements may have used any of our builds. Put on one zero, their energies agreed within 0.13 meV per atom in nine of ten, but about one magnetic run in fifty ended in another state."}, "notes": ["A learned potential took the relaxation's first steps, and DFT finished it. No distortion of lower symmetry was looked for, except any that an order of spins or orbitals brings, so the crystal may be unstable against one.", "The hull is built from a list of measured and predicted phases of these elements, in the same method. Most of those were relaxed by a learned potential and then loosely by DFT, which in a few left the potential's cell as it was.", "In our tests the cohesive energies of 22 transition metals missed by 0.4 eV per atom on average, and a compound carries its elements' errors in proportion.", "A label such as O1 counts that element's sites, in the structure's order.", "Through its 6 O, Cu shares faces with 2 Ti, and corners with 6 P. Through its 6 O, Ti shares a face with 1 Cu, and corners with 6 P. Through its 4 O, P shares corners with 2 Cu and 4 Ti.", "The formation energy is relative to fcc Cu, ω-Ti (lower in r²SCAN than its usual form), black P (measured enthalpies usually start from red P or else from white P, which lies higher) and O₂ molecules.", "Our list of phases has no other structure of this formula, so none was compared.", "The relaxed crystal is itself among the listed phases, one from the Materials Project.", "r²SCAN binds monovalent Cu in oxides too weakly against divalent Cu and the metal, by about 0.1 eV for each Cu atom in our test against measurement. So it makes Cu₂O unstable against CuO and Cu, though the real one is stable.", "r²SCAN puts Cu's and Ag's filled d levels too high, so such a compound's gap is typically 0.8 to 1.5 eV too narrow, and can close."], "caution": "Some of these results are doubtful; see the notes after them.", "values": {"formation_energy_eV_per_atom": -2.556, "energy_above_hull_meV_per_atom": 13, "cohesive_energy_eV_per_atom": 5.75, "band_gap_eV": 0.67, "gap_is_direct": true, "least_direct_gap_eV": 0.67, "density_g_per_cm3": 3.33, "volume_Å3_per_atom": 12.3, "magnetic_order": "none", "dimensions_of_bonding": 3, "is_polar": false, "nearest_neighbours_Å": {"P–O": 1.53, "Ti–O": 1.91, "Cu–O": 2.27}, "neighbours": {"Cu": "6 O at 2.27 Å", "Ti": "6 O (3 at 1.91 and 3 at 1.98 Å) [TiO₆ octahedron, angles 84 to 94°]", "P": "4 O (2 at 1.53 and 2 at 1.54 Å)", "O1": "1 P at 1.53 Å and 1 Ti at 1.91 Å (P–O–Ti 158°)", "O2": "1 P at 1.54 Å, 1 Ti at 1.98 Å (P–O–Ti 139°) and 1 Cu at 2.27 Å"}, "shortest_distances_of_other_pairs_Å": {"Cu–Ti": 2.94}, "lowest_mixture_of_other_formulas": [{"formula": "TiP2O7", "space_group": "P2_1/c", "share_of_atoms": 0.556, "formation_energy_eV_per_atom": -2.691, "structure_is_by_analogy": true}, {"formula": "CuTi2O2(PO4)2", "space_group": "P2_1/c", "share_of_atoms": 0.417, "formation_energy_eV_per_atom": -2.578, "structure_is_from": "OQMD"}, {"formula": "Cu", "share_of_atoms": 0.028}], "energy_above_that_mixture_meV_per_atom": 13}, "structure": {"cell": {"a": 8.572, "c": 20.879}, "sites": [["Cu", "6b", 0, 0, 0], ["Ti", "12c", 0, 0, 0.1407], ["P", "18e", 0.2891, 0, 0.25], ["O", "36f", 0.0026, 0.1885, 0.19], ["O", "36f", 0.024, 0.1892, 0.9194]], "relaxed_in": "r²SCAN", "before_relaxation": {"source": "a calculated one from the Materials Project", "space_group": "R-3c", "cell": {"a": 8.657, "c": 21.203}, "sites": [["Cu", "6b", 0, 0, 0], ["Ti", "12c", 0, 0, 0.1417], ["P", "18e", 0.289, 0, 0.25], ["O", "36f", 0.0064, 0.1902, 0.1906], ["O", "36f", 0.024, 0.1893, 0.9181]]}}, "notes_on_the_results": {"notes": ["With a gap as narrow as this crystal's, r²SCAN can put the wrong valley lowest, as it does in Ge.", "No moments survive from a start with parallel spins.", "The band gap is direct, at Γ. The conduction bands are as low at a point near k = (0.1, 0.1, 0), to within 0.01 eV. Here k is in the reciprocal axes of the conventional cell."]}, "run_times": {"relaxation_and_ground_state": ["The learned potential PET-MAD, first guess at the structure, which DFT may not use (36 atoms): 11 s on 4 vCPUs (Intel Xeon).", "r²SCAN single point (36 atoms, 3×3×3 k-mesh, spin-polarised): 32 s on 4 vCPUs (AMD EPYC).", "r²SCAN single point, 2 runs (36 atoms): 11 s (128 k-points) and 13 s (108 k-points) on 16 vCPUs (AMD EPYC).", "r²SCAN relaxation (36 atoms, 50 k-points, 7 steps): 18 s on 16 vCPUs (AMD EPYC).", "r²SCAN single point with band energies, 2 runs (36 atoms, 4×4×4 k-mesh): 13 s (bands at 13 k-points) and 20 s (bands at 50 k-points) on 16 vCPUs (AMD EPYC).", "Together these used 23 vCPU-minutes."]}}